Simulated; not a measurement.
{"step": "HCN* → CH* + N*", "covered_by": "CN*, 2 in the cell, or 2.0 a nm²", "face": "Rh(111)", "about": "Part of a network of reactions for the thermal atomic layer deposition of Rh on itself. The slab was cut from the crystal at rev-vdW-DF2's lattice (a = 3.811 Å), and is 6.6 Å thick, with its lowest 50% of atoms held. In rev-vdW-DF2's tests of this slab with Cl, CO and an adatom, a finer k-mesh than the energies' moved an energy of adsorption by up to 0.01 eV (0.6%), a wider cell (where the site was the same) by 0.04 eV (2.1%), and more held layers by 0.06 eV (3.0%), where the percentages are of those energies' mean size. The clean slab has no moment in rev-vdW-DF2, but r²SCAN+rVV10 has a magnetic state that is 3 meV an atom lower, which isn't used.", "method": "Plane-wave PAW DFT in our DFT code. rev-vdW-DF2 made the structures and vibrations, from starts that learned potentials proposed, and r²SCAN+rVV10, optB88-vdW and RPBE are single points on those structures. optB88-vdW is close kin to rev-vdW-DF2, so their agreement shows little. RPBE has no dispersion, so it binds large fragments too weakly, to the slab and to each other. A star marks what is adsorbed. Energies are electronic, with no zero-point energy unless they say so. PET-MAD ran with D3 dispersion. The slab is Rh64, with its lowest 32 atoms held, in a cell of 1.01 nm² by 22.5 Å, with a dipole correction. Its k-mesh is 2×2 shifted for structures and 3×3 shifted for energies, which are extrapolated from a Gaussian smearing of 0.2 eV. Each energy had a search for lower electronic states. rev-vdW-DF2's also tested for a magnet, and the other methods have spin only where it found one. In a bond or a structure the slab's atoms are marked (s) and the layer's (l), and z is from the slab's highest atom under the layer alone. Atoms count as bonded within 1.22 times the sum of their covalent radii plus 0.1 Å, and hollows of different stacking aren't told apart. Wavenumbers are with the slab held still, so by the reduced mass the stretch of a bond to one of its atoms is too low, by up to about half where that atom is much the lighter. The layer is held still too, so the stretch of a heavy atom's bond to one of its light atoms can be several times too low. The layer's copies are spectators, and whatever the equation names is added to them. Every structure has that same count, which stay whole on the slab but are arranged anew, and its energy is taken against the layer alone, as its own search arranged it, which needn't be the lowest way. What is added can squeeze the spectators into the rest of a small cell, which can cost more than on a wide face at this coverage. Only a metal atom that is added, bare or in a complex, may bond to spectators, and not if one of its ligands is their like. Any other bond to one counts as another species, and so as another step. Whether such a layer would form, or last at a process's temperature, isn't tested here. Each reactant and product is at its lowest found, in a cell of its own with the whole layer.", "the_layer_alone_in_rev-vdW-DF2": {"copies_by_their_bonds": {"C to 3 Rh; N to 2 Rh": 2}}, "search": "The learned potential PET-MAD began 18 scans and 40 guesses with the bonds half made, tried tops in 64 further arrangements of the spectators, and refined the lowest. DFT tried 3 of its lowest paths, and a lower one may exist. Moves between sites, of the spectators too, are taken to be faster than the step.", "known_errors": ["Against 15 barriers of small molecules on Ru, Rh, Ir and NiAl, derived from measurements (three are those of functionals that match molecular beams, one of them RPBE), the mean absolute error was 0.41 eV (46% of the mean size) in rev-vdW-DF2, 0.50 (55%) in r²SCAN+rVV10, 0.35 (39%) in optB88-vdW and 0.16 (18%) in RPBE. On average rev-vdW-DF2 put the 7 from the gas 0.56 eV (77%) too low, the 5 splittings on the surface 0.29 eV (31%) too low and the 3 recombinations 0.28 eV (22%) too high. In rev-vdW-DF2, 29 differences between them of over 0.2 eV (0.87 on average) were 58% off, and 86% had the right sign. So rev-vdW-DF2 missed our pass mark (0.2 eV and 25%, with differences under 50% off and 85% right in sign). RPBE met it. Trends between faces are barely tested. No measured case had a halogen, a precursor or a large ligand, or was on Mo or a silicide.", "That check is of clean faces. Among spectators only two values were checked, water's binding among O on Ru and CO's barrier to burning among O on Rh (with 0.44 of a layer, against the measured 0.5), and the mean absolute error was 0.18 eV (20% of the mean size) in rev-vdW-DF2, 0.33 (37%) in r²SCAN+rVV10, 0.18 (21%) in optB88-vdW and 0.27 (30%) in RPBE. These are too few for a pass.", "A lower arrangement may exist. A fragment that is no step's reactant has seldom had such a start.", "Of 161 random states and tops on covered faces, a search twice as long from another seed found one lower by over 0.1 eV for 29 (18%), by 1.12 eV at most, and only a higher one for 25. It found one for 1 of the 2 that had none.", "In 14 random cases with no spin in the narrower cells, VASP's r²SCAN+rVV10 gave the saddles' heights over their two ends within 0.008 eV of this program's on average (1.0% of their mean size), and 0.04 eV at worst."], "outcome": "The top is a saddle that was converged on DFT's forces, with a negative curvature along its mode. DFT relaxations from its two sides gave the structures before and after it. Those could stop at 0.05 eV/Å, so either may be a shelf and no true minimum.", "top_above_the_reactants_eV": {"covered": {"rev-vdW-DF2": 0.85, "r²SCAN+rVV10": 0.87, "optB88-vdW": 0.92, "RPBE": 0.89, "range": "0.07 eV, 8% of their mean size (0.07 eV without RPBE)"}, "clean": {"rev-vdW-DF2": 0.85, "r²SCAN+rVV10": 0.87, "optB88-vdW": 0.94, "RPBE": 0.93}}, "top_above_the_free_molecule_eV": {"covered": {"rev-vdW-DF2": -0.62, "r²SCAN+rVV10": -0.83, "optB88-vdW": -0.43, "RPBE": 0.16, "range": "0.99 eV, 194% of their mean size (0.40 eV without RPBE)", "signs": "differ, but only by RPBE's"}, "clean": {"rev-vdW-DF2": -0.68, "r²SCAN+rVV10": -0.92, "optB88-vdW": -0.48, "RPBE": 0.14}}, "top_above_the_products_eV": {"covered": {"rev-vdW-DF2": 1.54, "r²SCAN+rVV10": 1.69, "optB88-vdW": 1.55, "RPBE": 1.51, "range": "0.18 eV, 11% of their mean size (0.15 eV without RPBE)"}, "clean": {"rev-vdW-DF2": 1.59, "r²SCAN+rVV10": 1.72, "optB88-vdW": 1.6, "RPBE": 1.56}}, "reaction_energy_eV": {"covered": {"rev-vdW-DF2": -0.7, "r²SCAN+rVV10": -0.82, "optB88-vdW": -0.63, "RPBE": -0.62, "range": "0.20 eV, 29% of their mean size (0.19 eV without RPBE)", "signs": "agree"}, "clean": {"rev-vdW-DF2": -0.73, "r²SCAN+rVV10": -0.85, "optB88-vdW": -0.66, "RPBE": -0.63}}, "rise_of_the_top_from_the_clean_face_eV": {"rev-vdW-DF2": 0.06, "r²SCAN+rVV10": 0.08, "optB88-vdW": 0.05, "RPBE": 0.02, "range": "0.06 eV, of values near zero (0.03 eV without RPBE)", "signs": "too near zero to tell"}, "rates": {"about": "By transition-state theory, at kT/h over the highest in free energy of the top and the two sides, with no tunnelling, diffusion or count of equivalent paths. Where two fragments meet, a constant is per site, and is to be multiplied by both coverages. The adsorbate's atoms vibrate harmonically on a rigid slab, with imaginary modes and those under 50 cm⁻¹ raised to that, which understates the entropy of what is loosely bound. They leave out the layer's own vibrations and the entropy of its arrangements.", "°C": [200, 300, 400], "forward": {"rev-vdW-DF2_zero_point_change_to_the_top_eV": -0.05, "rev-vdW-DF2_prefactor_over_the_top_at_300_°C_per_s": "4.8e+12", "log10_rate_constant_per_s": {"rev-vdW-DF2": [4.2, 5.7, 6.8], "r²SCAN+rVV10": [3.9, 5.5, 6.6], "optB88-vdW": [3.4, 5.1, 6.2], "RPBE": [3.7, 5.3, 6.5], "range": [0.8, 0.6, 0.6], "range_without_RPBE": [0.8, 0.6, 0.6]}}, "backward": {"rev-vdW-DF2_zero_point_change_to_the_top_eV": -0.03, "rev-vdW-DF2_prefactor_over_the_top_at_300_°C_per_s": "1.2e+13", "log10_rate_constant_per_s": {"rev-vdW-DF2": [-3.1, -0.3, 1.8], "r²SCAN+rVV10": [-4.7, -1.5, 0.7], "optB88-vdW": [-3.2, -0.3, 1.7], "RPBE": [-2.7, 0.1, 2.0], "range": [2.0, 1.6, 1.3], "range_without_RPBE": [1.6, 1.2, 1.1]}}, "from_the_gas": {"about": "Of an ideal gas that is trapped at every collision, and then either leaves or takes this step, on 15 sites a nm². It assumes a free way to where the path begins, which may be a ready hole in the layer, so the real chance may be orders of magnitude lower.", "collisions_per_site_and_s_at_10_Pa": [16000.0, 14000.0, 13000.0], "log10_chance_per_collision_if_the_way_in_is_free": {"rev-vdW-DF2": [0.0, 0.0, -0.1], "r²SCAN+rVV10": [0.0, 0.0, 0.0], "optB88-vdW": [-0.1, -0.4, -0.8], "RPBE": [-5.8, -5.4, -5.2], "range": [5.8, 5.4, 5.2], "range_without_RPBE": [0.1, 0.4, 0.8]}}}, "in_rev-vdW-DF2": {"apart": {"HCN*": "C to 2 Rh; N to 2 Rh", "CH*": "C to 3 Rh", "N*": "N to 3 Rh"}, "along_the_path": {"before": {"eV_against_the_top_on_the_structures_mesh": -0.63, "parting_C1–N3_Å": 1.33, "bonded": "C to 3 Rh; N to 3 Rh"}, "top": {"eV_against_the_top_on_the_structures_mesh": 0.0, "parting_C1–N3_Å": 1.8, "bonded": "C to 3 Rh; N to 3 Rh"}, "after": {"eV_against_the_top_on_the_structures_mesh": -0.21, "parting_C1–N3_Å": 2.25, "bonded": "C to 3 Rh; N to 3 Rh"}}, "at_the_top": {"bonds_to_the_slab_Å": {"C1–Rh(s)": [1.97, 2.05, 2.05], "N3–Rh(s)": [1.92, 2.0, 2.01]}, "own_bonds_Å": {"C1–H2": 1.1, "C1–N3": 1.8}, "bader_charge_e": -0.73, "bader_charges_e": {"C1": -0.21, "H2": 0.13, "N3": -0.65}, "work_function_eV": {"the_layer_alone": 5.87, "with_it": 5.75}, "wavenumbers_cm-1": "385i 296 363 385 489 568 745 930 3033", "to_the_nearest_spectators_Å": ["N3–C(l) 4.02", "C1–C(l) 5.38"], "structure_Å": "C1 0.00 0.00 1.31; H2 -0.11 -0.07 2.39; N3 1.56 0.91 1.23; Rh(s) -1.29 -0.72 0.00; Rh(s) 1.48 -0.74 0.10; Rh(s) 0.08 1.66 0.10; Rh(s) 2.86 1.61 0.01; C(l) 3.04 4.64 1.39; C(l) 2.60 -4.71 1.40"}}, "doubts": ["The barrier to getting through the layer from the gas has no estimate here, and may be what limits this step."], "run_times": ["a search for a fragment's layers with the learned potential PET-MAD (96 atoms): 2,444 s on 16 vCPUs (AMD EPYC).", "anneals by molecular dynamics, and relaxations with a learned potential, and not DFT (68 atoms): 172 s on one shared H100.", "relaxations with a learned potential, and not DFT (68 atoms): 2 s on one shared H100.", "rev-vdW-DF2 relaxation of a slab in our DFT code, 4 runs (68 atoms): 48 to 91 s each on 16 vCPUs (AMD EPYC).", "rev-vdW-DF2 single point on a slab in our DFT code, with a search for lower electronic states, 3 runs (68 to 71 atoms): 26 to 843 s each on 16 vCPUs (AMD EPYC, Intel Xeon).", "a search for a fragment's poses with the learned potential PET-MAD (67 atoms): 123 s on 16 vCPUs (Intel Xeon).", "a search for a step's saddles with the learned potential PET-MAD, 2 runs (67 to 71 atoms): 439 to 500 s each on 16 vCPUs (AMD EPYC).", "a search for a fragment's poses among spectators with the learned potential PET-MAD (71 atoms): 311 s on 16 vCPUs (Intel Xeon).", "rev-vdW-DF2 search for a saddle and its ends in our DFT code, with the learned potential PET-MAD choosing the steps (71 atoms): 2,385 s on 16 vCPUs (Intel Xeon).", "r²SCAN+rVV10 single point on a slab in our DFT code, with a search for lower electronic states, 2 runs (68 to 71 atoms): 99 to 445 s each on 16 vCPUs (AMD EPYC, Intel Xeon).", "optB88-vdW single point on a slab in our DFT code, with a search for lower electronic states, 2 runs (68 to 71 atoms): 40 to 50 s each on 16 vCPUs (AMD EPYC).", "RPBE single point on a slab in our DFT code, with a search for lower electronic states, 2 runs (68 to 71 atoms): 29 to 47 s each on 16 vCPUs (AMD EPYC).", "rev-vdW-DF2 force constants of an adsorbate by finite differences in our DFT code (71 atoms): 780 s on 16 vCPUs (Intel Xeon)."]}